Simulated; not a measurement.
{"formula": "Hf3ZrZn8", "space_group": "P3m1", "property": "a calculation that gave no result", "of": {"calculation": "magnetocrystalline anisotropy", "settings": {"functional": "r2SCAN", "self-consistent": false}}, "method": {"name": "magnetocrystalline anisotropy, for the crystal as relaxed in r²SCAN", "program": "dft"}, "notes": ["The remaining notes are on the crystal's structure and ground state.", "r²SCAN can give a metal moments that are too large, or that the real one lacks, and can choose the wrong order."], "structure": {"cell": {"a": 5.192, "c": 8.344}, "sites": [["Hf", "1a", 0, 0, 0], ["Hf", "1a", 0, 0, 0.3679], ["Hf", "1b", "1/3", "2/3", 0.4997], ["Zr", "1b", "1/3", "2/3", 0.8689], ["Zn", "1c", "2/3", "1/3", 0.4337], ["Zn", "1c", "2/3", "1/3", 0.9341], ["Zn", "3d", 0.4954, 0.5046, 0.1851], ["Zn", "3d", 0.8382, 0.1618, 0.6829]], "relaxed_in": "r²SCAN", "starting_structure": "a calculated one from the Alexandria database"}, "ground_state": {"method": "r²SCAN", "program": "dft", "energy_above_hull_meV_per_atom": 7, "magnetic_order": "ferromagnetic"}, "notes_on_the_results": {"notes": ["The anisotropy is not settled, since the spins' response to spin–orbit coupling could not be solved."]}, "run_times": {"this_calculation": ["r²SCAN single point with force-theorem magnetic anisotropy, stopped by an error (12 atoms, 243 k-points, spin-polarised): 65 s on 16 vCPUs (AMD EPYC)."]}}